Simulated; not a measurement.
{"material": "amorphous SiO₂/largely crystalline HfO₂ with an oxide layer of 50% Cs and 50% Sc", "family": "dipole layers between amorphous silica and largely crystalline hafnia", "design": {"dopant": "Cs", "codopant": "Sc", "share": 50}, "added_cations_1e14_per_cm2": {"Cs": 3.63, "Sc": 3.63}, "method": "Learned potentials made this structure. NEP89 quenched the two films, and PET-MAD relaxed them, and then, with every mass set to 25 u, melted the middle of the stack at 5000 K, held it at 3200 K for 4.5 ps, cooled it to 1400 K in 9 ps and then to 100 K, and relaxed it. r²SCAN at 500 eV (PAW, Γ point, dipole correction) then relaxed it for up to 12 steps, towards 0.12 eV/Å. Atoms tagged 0 stayed where the potentials put them, and those tagged 2 moved as one body. The undoped stacks' and crystalline oxides' values were calculated beforehand in the DFT code, with the same PAW files. A threshold shift is the vacuum step of a blank, which is the same stack with a layer of HfO₂, less this stack's.", "check_against_measurements": "This method missed its check: for six elements, differences between mean shifts were 0.32 V off, where 0.25 was allowed and predicting no change gives 0.44. That supports a large change's direction, and not its size. The other quantities are unchecked. No measured shift was compared for Cs. Measured with Sc alone, in other stacks: −0.05 V for a whole film of its oxide, with fixed charge taken out (Adachi et al., ECS Transactions 11(4), 157, 2007).", "limits": "There is no silicon channel, gate metal or fixed charge, and the layer was put at the interface by hand. The potentials have no explicit long-range electrostatics. PET-MAD's energies favour large dipoles more than r²SCAN's do, so it probably exaggerates differences between layers. The slab's free faces can set its gap. The melt's height is fixed by an assumed volume for each oxide, which the added thickness mostly repeats.", "note": "This is one small glass. Its step scatters from glass to glass by 0.6 to 1.2 V, depending on the layer, so only the mean of many is a prediction. A state's shares are as the DFT code divides it among the atoms, and another division would give other shares.", "zero_of_the_shifts": "The blank only adds HfO₂ to HfO₂, which should shift nothing, yet its vacuum step lies 0.26 ± 0.05 V from that of the stack with no layer, for an unknown cause. So the zero of these shifts is unsure by about that much, and those from the blank were mostly more negative than the measured ones.", "threshold_shift_of_all_cells_V": {"mean": -1.004, "standard_error": 0.094, "cells": 127, "mean_from_the_stack_with_no_layer": -0.738}, "r2SCAN": {"vacuum_step_hafnia_less_silica_eV": -0.757, "slab_gap_eV": 4.088, "highest_filled_state_shares": {"O": 0.94, "Si": 0.0, "Hf": 0.03, "Cs": 0.01, "Sc": 0.02}, "lowest_empty_state_shares": {"O": 0.52, "Si": 0.12, "Hf": 0.03, "Cs": 0.09, "Sc": 0.25}, "threshold_shift_V": -0.705, "largest_force_left_eV_per_angstrom": 0.088, "dopants": {"Cs": {"effective_coordination_number": 5.63, "oxygen_bond_angstrom": 3.113, "share_of_its_oxygens_on_Si": 0.52, "share_of_its_oxygens_on_Hf": 0.43}, "Sc": {"effective_coordination_number": 4.58, "oxygen_bond_angstrom": 2.038, "share_of_its_oxygens_on_Si": 0.31, "share_of_its_oxygens_on_Hf": 0.62}}, "Si_O_Si_bridges": 45, "oxygens_on_one_Si": 6, "O_O_bonds": 0}, "structure_from_the_learned_potentials": {"cell_angstrom": [10.5, 10.5, 30.0], "elements": "O Si O O O O O O O O O O O Si Si Si O O Si Si O O O O Si Si O Si Si O Si O Si O O O O Si O Si Si O O O Si O O O O O Si O O O O O O O Si O Si O Si O O Si Si Si Si O O O Hf O O Hf Hf O O O O O O O O O O O O Hf O O O Hf O Hf O O O O O O Hf O Hf O O Hf Hf Hf O O Hf O O O Hf Hf O O O O Hf O Hf Hf O Hf O Hf O Hf O O Hf Hf O O O Hf O O O Hf Cs O Sc Sc O O Sc O O Cs O O Cs O Cs Sc", "tags": "0110011100010000110011011111000110010011100000101001011000011110001100111112112222211121222111121121222111221121222211221121212211222112221112121111111111111111", "positions_angstrom": [[9.02, 7.674, 6.286], [8.352, 8.779, 12.342], [3.37, 7.833, 10.922], [6.569, 7.898, 8.896], [5.704, 0.952, 7.937], [6.091, 9.434, 14.903], [7.378, 7.849, 13.228], [2.961, 1.231, 10.357], [7.184, 9.766, 6.348], [5.627, 4.313, 5.72], [6.888, 3.154, 7.604], [9.381, 3.218, 12.865], [9.786, 10.264, 6.245], [10.114, 6.482, 6.624], [3.222, 9.884, 6.566], [6.782, 3.162, 5.976], [9.909, 8.747, 12.802], [1.97, 8.08, 13.174], [4.653, 4.762, 6.985], [9.652, 3.538, 6.26], [5.606, 5.82, 10.493], [0.822, 7.284, 10.934], [3.261, 10.345, 8.118], [4.609, 4.129, 12.058], [5.792, 4.293, 11.027], [2.013, 7.876, 9.972], [1.683, 9.464, 9.878], [0.531, 7.536, 12.532], [9.175, 4.836, 8.882], [6.327, 1.685, 5.486], [5.993, 0.391, 6.414], [6.884, 10.261, 10.002], [6.044, 8.006, 14.155], [0.166, 2.249, 6.119], [3.303, 5.57, 6.561], [10.475, 6.288, 13.326], [5.41, 5.811, 7.951], [2.508, 6.942, 6.978], [5.726, 3.051, 9.935], [3.288, 3.854, 12.943], [7.644, 8.93, 9.512], [2.224, 7.022, 8.57], [3.272, 8.268, 6.486], [9.987, 6.098, 8.216], [8.67, 9.215, 6.776], [1.891, 0.118, 5.944], [8.33, 8.261, 10.812], [4.352, 3.371, 7.822], [5.452, 1.081, 11.723], [10.084, 5.055, 5.814], [0.534, 0.724, 6.648], [9.487, 4.141, 10.341], [1.067, 7.062, 6.266], [3.424, 10.101, 12.401], [7.21, 4.212, 11.791], [8.748, 9.251, 8.398], [8.274, 3.358, 5.404], [9.363, 3.619, 7.844], [5.638, 2.512, 8.41], [3.39, 2.144, 12.962], [6.987, 0.708, 11.302], [4.57, 7.908, 13.339], [8.586, 3.382, 11.493], [4.597, 10.316, 5.846], [0.81, 0.624, 8.278], [6.348, 6.304, 9.151], [3.8, 1.064, 11.805], [3.369, 8.483, 12.407], [2.168, 0.381, 9.167], [7.698, 5.417, 9.146], [7.745, 10.3, 12.452], [8.009, 1.917, 11.005], [0.506, 7.282, 19.126], [4.125, 8.259, 16.574], [3.828, 0.811, 20.347], [2.004, 0.624, 24.163], [2.055, 10.045, 20.358], [7.211, 8.633, 20.905], [3.753, 7.023, 24.595], [3.753, 9.83, 24.535], [7.252, 9.832, 24.543], [7.255, 1.774, 24.594], [3.754, 4.581, 24.54], [7.113, 8.135, 17.312], [8.996, 3.209, 18.84], [5.23, 6.286, 19.362], [8.994, 4.628, 22.587], [3.705, 8.757, 20.973], [9.002, 7.349, 22.779], [9.003, 0.627, 24.165], [5.502, 9.876, 22.582], [5.329, 8.859, 18.911], [2.426, 6.347, 19.687], [5.312, 10.04, 20.563], [5.614, 3.024, 18.831], [2.004, 5.875, 24.168], [0.586, 6.15, 17.557], [7.246, 3.416, 20.966], [8.992, 9.876, 22.581], [9.213, 0.631, 18.826], [7.251, 4.583, 24.549], [5.502, 4.627, 22.586], [5.505, 0.626, 24.167], [0.023, 5.791, 20.406], [5.617, 4.477, 20.255], [1.857, 0.906, 18.728], [3.753, 1.771, 24.593], [0.254, 3.212, 23.067], [5.779, 9.617, 16.917], [1.863, 4.653, 20.475], [2.001, 4.623, 22.585], [0.235, 3.32, 20.971], [3.755, 8.461, 23.064], [2.004, 2.097, 22.776], [5.504, 7.348, 22.782], [2.001, 9.872, 22.58], [3.71, 7.401, 18.45], [8.998, 4.459, 20.442], [0.251, 9.831, 24.533], [0.254, 7.023, 24.593], [4.434, 0.563, 17.477], [0.59, 3.947, 15.427], [0.254, 8.46, 23.063], [2.037, 8.682, 18.752], [7.254, 3.217, 23.07], [9.151, 9.849, 20.403], [7.255, 7.025, 24.596], [3.754, 3.212, 23.067], [0.305, 0.592, 20.78], [7.468, 1.805, 18.766], [0.255, 1.772, 24.592], [9.002, 5.877, 24.17], [5.506, 2.099, 22.781], [7.059, 0.592, 20.257], [7.072, 7.532, 19.175], [5.504, 5.876, 24.171], [9.004, 2.1, 22.779], [0.252, 4.581, 24.538], [7.608, 5.651, 19.661], [3.573, 2.037, 18.451], [3.761, 3.799, 20.794], [2.003, 7.346, 22.778], [0.37, 8.642, 20.907], [7.253, 8.466, 23.067], [8.744, 6.032, 15.91], [3.152, 2.916, 16.78], [3.987, 6.473, 15.34], [0.383, 4.359, 13.548], [3.386, 5.858, 17.087], [3.492, 4.714, 14.313], [0.24, 1.955, 19.331], [7.037, 0.817, 17.127], [9.111, 8.194, 19.122], [2.26, 0.029, 15.655], [5.917, 6.658, 15.03], [1.879, 4.157, 12.301], [5.574, 2.816, 15.274], [1.703, 3.544, 18.824], [9.04, 0.968, 14.984], [1.795, 4.46, 16.91]]}, "structure_after_r2SCAN": {"cell_angstrom": [10.5, 10.5, 30.0], "elements": "O Si O O O O O O O O O O O Si Si Si O O Si Si O O O O Si Si O Si Si O Si O Si O O O O Si O Si Si O O O Si O O O O O Si O O O O O O O Si O Si O Si O O Si Si Si Si O O O Hf O O Hf Hf O O O O O O O O O O O O Hf O O O Hf O Hf O O O O O O Hf O Hf O O Hf Hf Hf O O Hf O O O Hf Hf O O O O Hf O Hf Hf O Hf O Hf O Hf O O Hf Hf O O O Hf O O O Hf Cs O Sc Sc O O Sc O O Cs O O Cs O Cs Sc", "tags": "0110011100010000110011011111000110010011100000101001011000011110001100111112112222211121222111121121222111221121222211221121212211222112221112121111111111111111", "positions_angstrom": [[9.02, 7.674, 6.286], [8.384, 8.643, 12.332], [3.368, 7.76, 10.805], [6.569, 7.898, 8.896], [5.704, 0.952, 7.937], [5.988, 8.955, 14.829], [7.417, 7.619, 13.11], [3.009, 1.175, 10.345], [7.184, 9.766, 6.348], [5.627, 4.313, 5.72], [6.888, 3.154, 7.604], [9.416, 3.219, 12.846], [9.786, 10.264, 6.245], [10.114, 6.482, 6.624], [3.222, 9.884, 6.566], [6.782, 3.162, 5.976], [9.928, 8.569, 12.837], [2.031, 7.998, 13.1], [4.653, 4.762, 6.985], [9.652, 3.538, 6.26], [5.611, 5.794, 10.494], [0.811, 7.234, 10.909], [3.261, 10.345, 8.118], [4.649, 4.085, 12.126], [5.796, 4.27, 11.045], [1.979, 7.864, 9.951], [1.662, 9.457, 9.865], [0.59, 7.41, 12.526], [9.175, 4.836, 8.882], [6.327, 1.685, 5.486], [5.993, 0.391, 6.414], [6.933, 10.235, 10.004], [6.029, 7.599, 13.97], [0.166, 2.249, 6.119], [3.303, 5.57, 6.561], [10.68, 6.114, 13.333], [5.41, 5.811, 7.951], [2.508, 6.942, 6.978], [5.719, 3.038, 9.938], [3.271, 3.627, 12.836], [7.668, 8.899, 9.516], [2.224, 7.022, 8.57], [3.272, 8.268, 6.486], [9.987, 6.098, 8.216], [8.67, 9.215, 6.776], [1.891, 0.118, 5.944], [8.392, 8.21, 10.775], [4.352, 3.371, 7.822], [5.528, 1.018, 11.713], [10.084, 5.055, 5.814], [0.534, 0.724, 6.648], [9.489, 4.12, 10.323], [1.067, 7.062, 6.266], [3.566, 9.942, 12.321], [7.23, 4.183, 11.771], [8.748, 9.251, 8.398], [8.274, 3.358, 5.404], [9.363, 3.619, 7.844], [5.638, 2.512, 8.41], [3.451, 1.966, 12.906], [7.062, 0.633, 11.329], [4.634, 7.614, 13.08], [8.606, 3.358, 11.488], [4.597, 10.316, 5.846], [0.81, 0.624, 8.278], [6.348, 6.304, 9.151], [3.883, 0.916, 11.755], [3.429, 8.334, 12.31], [2.168, 0.381, 9.167], [7.698, 5.417, 9.146], [7.79, 10.175, 12.466], [8.06, 1.863, 11.049], [0.509, 6.484, 18.895], [4.103, 7.63, 16.51], [3.777, 0.001, 20.316], [2.001, -0.295, 23.931], [2.029, 9.236, 20.186], [7.242, 7.758, 20.698], [3.75, 6.104, 24.363], [3.75, 8.911, 24.304], [7.248, 8.913, 24.311], [7.251, 0.854, 24.362], [3.75, 3.662, 24.309], [7.107, 7.406, 17.124], [9.004, 2.406, 18.605], [5.239, 5.505, 19.259], [8.99, 3.708, 22.355], [3.704, 7.868, 20.698], [8.999, 6.43, 22.547], [8.999, -0.292, 23.934], [5.498, 8.956, 22.35], [5.379, 8.047, 18.759], [2.406, 5.56, 19.522], [5.282, 9.256, 20.366], [5.659, 2.282, 18.619], [2.0, 4.956, 23.936], [0.685, 5.469, 17.264], [7.259, 2.53, 20.726], [8.989, 8.957, 22.349], [9.2, -0.18, 18.644], [7.248, 3.664, 24.317], [5.499, 3.708, 22.354], [5.501, -0.293, 23.935], [0.003, 4.947, 20.121], [5.644, 3.681, 20.063], [1.888, 0.161, 18.617], [3.75, 0.852, 24.361], [0.251, 2.293, 22.835], [5.83, 8.963, 16.834], [1.834, 3.841, 20.247], [1.998, 3.704, 22.353], [0.226, 2.474, 20.751], [3.752, 7.542, 22.832], [2.001, 1.177, 22.544], [5.5, 6.429, 22.55], [1.997, 8.953, 22.348], [3.726, 6.682, 18.409], [8.993, 3.625, 20.218], [0.248, 8.912, 24.301], [0.251, 6.104, 24.361], [4.518, -0.167, 17.617], [0.655, 3.319, 15.23], [0.251, 7.541, 22.831], [2.0, 7.924, 18.559], [7.25, 2.298, 22.838], [9.131, 8.995, 20.188], [7.252, 6.106, 24.364], [3.751, 2.293, 22.835], [0.271, -0.255, 20.595], [7.466, 1.032, 18.627], [0.252, 0.853, 24.36], [8.999, 4.958, 23.938], [5.502, 1.18, 22.549], [7.052, -0.267, 20.059], [7.073, 6.709, 18.968], [5.501, 4.957, 23.939], [9.0, 1.181, 22.547], [0.249, 3.662, 24.306], [7.586, 4.802, 19.447], [3.583, 1.373, 18.432], [3.745, 2.911, 20.443], [2.0, 6.427, 22.546], [0.357, 7.783, 20.698], [7.25, 7.546, 22.835], [8.728, 5.51, 15.618], [3.22, 2.165, 16.694], [4.016, 5.989, 15.313], [0.562, 4.149, 13.476], [3.54, 5.158, 17.001], [3.208, 4.358, 14.29], [0.221, 1.134, 19.139], [7.074, 0.147, 16.935], [9.115, 7.368, 18.886], [2.166, -0.804, 15.837], [5.901, 6.181, 14.719], [1.913, 3.887, 12.065], [5.542, 2.241, 15.223], [1.631, 2.797, 18.583], [9.335, 0.968, 14.965], [1.904, 3.776, 16.689]]}, "run_times": ["melt and quench of 2 cells with the learned potential PET-MAD, 64 runs (160 atoms): 2,066 to 4,854 s each on 4 vCPUs (AMD EPYC, Intel Xeon).", "r²SCAN relaxation, 127 runs (160 atoms): 124 to 1,353 s each on 16 vCPUs (AMD EPYC, Intel Xeon).", "HSE06 single point, 4 runs (160 atoms): 469 to 1,361 s each on 16 vCPUs (AMD EPYC, Intel Xeon)."]}